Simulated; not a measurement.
{"formula": "Sc5Pd2In4", "space_group": "Pbam", "property": "electric field gradients and quadrupole couplings", "method": {"name": "r²SCAN", "program": "our DFT code", "known_error": "In our tests on 74 crystals, none a known magnet or with a U, 83 quadrupole couplings lay typically 10% from the measured ones, but small ones can be far off, and in four salts with nearly degenerate d orbitals Fe's Mössbauer splittings were mostly 1.6 to 3 times too large."}, "notes": ["The gradients are for atoms at rest. Vzz is the tensor's principal value of largest size. A coupling is the size of eQVzz/h, for the isotope's tabulated quadrupole moment Q (Stone, IAEA, INDC(NDS)-0833, 2021). A site's number counts its element's sites in the structure's order.", "Spin–orbit coupling is left out, which can move the gradients at and beside In. In our tests it moved some heavy elements' by next to nothing, and Bi's in Bi₂Se₃ by over half.", "The gradient at Pd is what is left of large parts that cancel. In our repeats of gradients over 0.3 × 10²¹ V/m² that passed our other checks, our DFT code's and VASP's sizes differed by over a quarter at 3 of 36 sites of Pd and 12 of 55 of Pt.", "The gradients are those of the magnetic state, whose order, uneven filling of the orbitals or slight distortion can give a site a gradient or an asymmetry that the structure's symmetry forbids. Where it makes a site's atoms differ, the largest is given. An NQR line leaves out the hyperfine field of that order, which would split it."], "caution": "Some of these results are doubtful; see the notes after them.", "structure": {"cell": {"a": 7.698, "b": 17.564, "c": 3.378}, "sites": [["Sc", "2a", 0, 0, 0], ["Sc", "4g", 0.1253, 0.4189, 0], ["Sc", "4g", 0.2509, 0.2195, 0], ["Pd", "4h", 0.0385, 0.3055, 0.5], ["In", "4h", 0.0733, 0.8506, 0.5], ["In", "4h", 0.2049, 0.5674, 0.5]], "relaxed_in": "r²SCAN", "starting_structure": "a calculated one from the Open Quantum Materials Database"}, "values": {"sites": {"Sc1": {"Vzz_1e21_V_per_m2": 0.99, "asymmetry": 0.92, "isotope": "45Sc", "quadrupole_coupling_size_MHz": 5.27, "highest_NQR_line_MHz": 1.03}, "Sc2": {"Vzz_1e21_V_per_m2": 1.22, "asymmetry": 0.71, "isotope": "45Sc", "quadrupole_coupling_size_MHz": 6.51, "highest_NQR_line_MHz": 1.32}, "Sc3": {"Vzz_1e21_V_per_m2": 3.33, "asymmetry": 0.25, "isotope": "45Sc", "quadrupole_coupling_size_MHz": 17.7, "highest_NQR_line_MHz": 3.77}, "Pd": {"Vzz_1e21_V_per_m2": 9.74, "asymmetry": 0.3, "isotope": "105Pd", "quadrupole_coupling_size_MHz": 155, "highest_NQR_line_MHz": 45.8}, "In1": {"Vzz_1e21_V_per_m2": -9.32, "asymmetry": 0.65, "Vzz_axis": "towards a neighbouring Pd", "isotope": "115In", "quadrupole_coupling_size_MHz": 174, "highest_NQR_line_MHz": 28.0}, "In2": {"Vzz_1e21_V_per_m2": -10.1, "asymmetry": 0.3, "Vzz_axis": "towards a neighbouring Pd", "isotope": "115In", "quadrupole_coupling_size_MHz": 188, "highest_NQR_line_MHz": 31.0}}}, "ground_state": {"method": "r²SCAN", "program": "our DFT code", "energy_above_hull_meV_per_atom": 0, "magnetic_order": "antiferromagnetic", "kind_of_order_is_decided_in_this_method": false}, "notes_on_the_results": {"notes": ["By Löwdin's projections, In1's p orbital along the axis of Vzz holds 0.99 electrons, and the two across it 0.81 each on average; In2's p orbital along the axis of Vzz holds 1.00 electrons, and the two across it 0.82 each on average. These counts move charge from anions to cations, so they compare only between sites with like neighbours, and to about 0.03 electron. In our tests an imbalance of under 0.2 electron followed the gradient poorly.", "At Sc1, Sc2, Sc3 and Pd, a coarser mesh of k-points may change the gradient by up to a quarter, or by 0.04 × 10²¹ V/m² where it is small.", "Where the asymmetry is near 1, Vzz's sign and axis say little.", "The remaining notes are on the crystal's structure and ground state.", "The magnetic order is undecided, since the lowest states are too close to rank with confidence. DFT often gives a metal weak moments that the real one lacks, so this one's may not be real."]}, "run_times": {"this_property": ["Our DFT code, r²SCAN single point with electric field gradients, 2 runs (44 atoms, spin-polarised): 3.9 min (60 k-points) and 6.4 min (110 k-points) on 16 vCPUs (AMD EPYC).", "Our DFT code, r²SCAN single point (44 atoms, 100 k-points, spin-polarised): 9.3 min on 16 vCPUs (AMD EPYC).", "Together these used 5.2 vCPU-hours."]}}